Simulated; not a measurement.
{"formula": "Zn4B6O13", "space_group": "I-43m", "property": "surface energy and band edges", "of": {"face": "(1 0 0)", "terminations": ["2 O, with B4O at 0.63 Å beneath it as cut", "4 O, with 2 Zn at 0.09 Å beneath it as cut"]}, "method": {"name": "r²SCAN on a slab", "program": "dft"}, "notes": ["The slab's two sides differ, so its energy and stress are their means, and any pair of numbers is in the order of the terminations.", "The slab is bare and stoichiometric. A learned potential (PET-OMat) chose its cut.", "The remaining notes are on the crystal's structure and ground state.", "The gap in r²SCAN is typically 20 to 30% too narrow, by our tests."], "caution": "Some of these results are doubtful; see the notes after them.", "values": {"mean_surface_energy_J_per_m2": null, "ionisation_energy_eV": null, "electron_affinity_eV": null}, "structure": {"cell": {"a": 7.462}, "sites": [["Zn", "8c", 0.1527, 0.1527, 0.1527], ["B", "12d", 0.25, 0.5, 0], ["O", "2a", 0, 0, 0], ["O", "24g", 0.14, 0.14, 0.4151]], "relaxed_in": "r²SCAN", "starting_structure": "a measured one from the Crystallography Open Database", "slab": {"atoms": 115, "thickness_A": 18.7, "surface_cell": {"a": 7.46, "b": 7.46, "gamma": 90.0}}}, "ground_state": {"method": "r²SCAN", "program": "dft", "energy_above_hull_meV_per_atom": 0, "magnetic_order": "none"}, "notes_on_the_results": {"notes": ["As cut, the slab has an electric field inside, from a polar cut or from charge that passes between its sides, and it wasn't relaxed. Another termination of this face needn't have one. Such a field tilts a slab's levels, and makes its energy depend on its thickness. So its figures are unreliable, and none is given as a value.", "The cut breaks 7.2 B–O (1.47 Å) and 7.2 Zn–O (1.96 to 1.97 Å) bonds per nm², for the two new faces together."], "on_the_method": {"known_error": "None applies, since it gives no value."}}, "run_times": {"this_property": ["The learned potential PET-OMat, first guess at the structure, which DFT may not use (23 atoms): 10 s on 4 vCPUs (Intel Xeon).", "The learned potential PET-OMat, screening and relaxations of candidate slabs, 6 runs: from 92 s (at most 128 atoms, 1 face) to 5.0 min (at most 128 atoms, 5 faces) on 16 vCPUs, summing to 17 min.", "r²SCAN single point, 25 runs: from 12 s (92 atoms, 2 k-points, cell with vacuum) to 12 min (184 atoms, 40 k-points, cell with vacuum) on 16 vCPUs (AMD EPYC), summing to 63 min.", "r²SCAN single point, 7 runs: from 11 s (23 atoms, 48 k-points) to 43 s (46 atoms, 40 k-points) on 4 vCPUs (AMD EPYC), summing to 2.3 min.", "r²SCAN relaxation in a fixed cell, 4 runs (cell with vacuum): from 21 s (46 atoms, 9 k-points, 7 steps) to 98 s (92 atoms, 6 k-points, 14 steps) on 16 vCPUs (AMD EPYC), summing to 3.9 min.", "r²SCAN single point with band energies, 2 runs (cell with vacuum): 45 s (69 atoms, 16 k-points, bands at 20 k-points) and 2.2 min (138 atoms, 8 k-points, bands at 17 k-points) on 16 vCPUs (AMD EPYC).", "r²SCAN single point with band energies, 2 runs (23 atoms, bands at 1 k-point): 6 s (3×3×3 k-mesh) and 7 s (32 k-points) on 4 vCPUs (AMD EPYC).", "HSE06 single point with band energies (23 atoms, 3×3×3 k-mesh, bands at 1 k-point): 11 s on 16 vCPUs (AMD EPYC).", "HSE06 single point, 2 runs (cell with vacuum): 27 s (46 atoms, 4 k-points) and 49 s (92 atoms, 2 k-points) on 16 vCPUs (AMD EPYC).", "Together these used 24 vCPU-hours.", "These runs were for 8 cuts of its faces together."]}}